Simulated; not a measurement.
{"fragment": "Ni(CO)4", "formula": "NiC4O4", "covered_by": "H*, 10 in the cell, or 10.7 a nm²", "face": "NiAl(110)", "about": "Part of a network of reactions for the thermal atomic layer deposition of NiAl on itself. The slab was cut from the crystal at rev-vdW-DF2's lattice (a = 2.881 Å), and is 6.2 Å thick, with its lowest 50% of atoms held and Al and Ni outermost. In rev-vdW-DF2 it had the lowest surface energy of 8 endings of 5 low-index faces that aren't polar, each in its smallest cell, at chemical potentials midway between those of the film's equilibria with its two neighbouring solids. In rev-vdW-DF2's tests of this slab with Cl, CO and an adatom, a finer k-mesh than the energies' moved an energy of adsorption by up to 0.02 eV (1.2%), a wider cell (where the site was the same) by 0.01 eV (1.1%), and more held layers by 0.04 eV (2.9%), where the percentages are of those energies' mean size.", "method": "Plane-wave PAW DFT in our DFT code. rev-vdW-DF2 made the structures and vibrations, from starts that learned potentials proposed, and r²SCAN+rVV10, optB88-vdW and RPBE are single points on those structures. optB88-vdW is close kin to rev-vdW-DF2, so their agreement shows little. RPBE has no dispersion, so it binds large fragments too weakly, to the slab and to each other. A star marks what is adsorbed. Energies are electronic, with no zero-point energy unless they say so. PET-MAD ran with D3 dispersion. The slab is Al32Ni32, with its lowest 32 atoms held, in a cell of 0.94 nm² by 27.5 Å, with a dipole correction. Its k-mesh is 2×2 shifted for structures and 3×3 for energies, which are extrapolated from a Gaussian smearing of 0.2 eV. Each energy had a search for lower electronic states. rev-vdW-DF2's also tested for a magnet, and the other methods have spin only where it found one. In a bond or a structure the slab's atoms are marked (s) and the layer's (l), and z is from the slab's highest atom under the layer alone. Atoms count as bonded within 1.22 times the sum of their covalent radii plus 0.1 Å, and hollows of different stacking aren't told apart. Wavenumbers are with the slab held still, so by the reduced mass the stretch of a bond to one of its atoms is too low, by up to about half where that atom is much the lighter. The layer is held still too, so the stretch of a heavy atom's bond to one of its light atoms can be several times too low. The layer's copies are spectators, and whatever the equation names is added to them. Every structure has that same count, which stay whole on the slab but are arranged anew, and its energy is taken against the layer alone, as its own search arranged it, which needn't be the lowest way. What is added can squeeze the spectators into the rest of a small cell, which can cost more than on a wide face at this coverage. Only a metal atom that is added, bare or in a complex, may bond to spectators, and not if one of its ligands is their like. Any other bond to one counts as another species, and so as another step. Whether such a layer would form, or last at a process's temperature, isn't tested here.", "the_layer_alone_in_rev-vdW-DF2": {"copies_by_their_bonds": {"H to 1 Al and 2 Ni": 6, "H to 1 Al and 1 Ni": 4}}, "known_errors": ["Against 9 binding energies of H, O and small molecules on Ru, Rh and Ir, derived from measurements, the mean absolute error was 0.33 eV (29% of the mean size) in rev-vdW-DF2, 0.49 (43%) in r²SCAN+rVV10, 0.33 (29%) in optB88-vdW and 0.29 (25%) in RPBE. In rev-vdW-DF2, all of them were too strong. RPBE's error is mostly that of NH₃ and two alkanes, which it binds too weakly or not at all. In rev-vdW-DF2, 7 differences between them of over 0.2 eV (0.61 on average) were 25% off, and 100% had the right sign. So rev-vdW-DF2 missed our pass mark (0.2 eV and 25%, with differences under 50% off and 85% right in sign). Trends between faces are barely tested. No measured case had a halogen, a precursor or a large ligand, or was on Mo or a compound.", "In all 26 whole reactions that were checked against tabulated enthalpies (of metal halides, carbonyls and RuO₄), all four methods put the way from the gaseous precursor to the film too far uphill, by a mean 1.6 to 1.9 eV a molecule (47% to 57% of the mean size). Their spread doesn't show this error, and how it's shared among the steps is unknown.", "That check is of clean faces. Among spectators only two values were checked, water's binding among O on Ru and CO's barrier to burning among O on Rh (with 0.44 of a layer, against the measured 0.5), and the mean absolute error was 0.18 eV (20% of the mean size) in rev-vdW-DF2, 0.33 (37%) in r²SCAN+rVV10, 0.18 (21%) in optB88-vdW and 0.27 (30%) in RPBE. These are too few for a pass.", "A lower arrangement may exist. A fragment that is no step's reactant has seldom had such a start.", "Of 161 random states and tops on covered faces, a search twice as long from another seed found one lower by over 0.1 eV for 29 (18%), by 1.12 eV at most, and only a higher one for 25. It found one for 1 of the 2 that had none.", "In 14 random cases with no spin in the narrower cells, VASP's r²SCAN+rVV10 gave the saddles' heights over their two ends within 0.008 eV of this program's on average (1.0% of their mean size), and 0.04 eV at worst."], "search": "The learned potential PET-MAD relaxed 56 starts, and then 32 changes to the lowest. The starts brought the free molecule down onto the layer or into a hole in it, or took its poses from the clean face, so a lower form may lie behind a barrier. One more had DFT's state on the clean face, held while the spectators settled. Another learned potential relaxed the lowest again. DFT relaxed 6 of the proposed structures.", "reaction": "Ni(CO)4(g) → Ni(CO)4*", "its_energy_eV": {"covered": {"rev-vdW-DF2": -0.92, "r²SCAN+rVV10": -1.21, "optB88-vdW": -0.95, "RPBE": 0.49, "range": "1.70 eV, 190% of their mean size (0.29 eV without RPBE)", "signs": "differ, but only by RPBE's"}, "clean": {"rev-vdW-DF2": -1.73, "r²SCAN+rVV10": -2.12, "optB88-vdW": -1.66, "RPBE": -0.4}}, "rise_from_the_clean_face_eV": {"rev-vdW-DF2": 0.81, "r²SCAN+rVV10": 0.91, "optB88-vdW": 0.71, "RPBE": 0.89, "range": "0.20 eV, 24% of their mean size (0.20 eV without RPBE)", "signs": "agree"}, "in_rev-vdW-DF2": {"bonded": "Ni to 2 Al and 2 Ni; C to 1 Ni (×2)", "bonded_on_the_clean_face": "Ni to 2 Al and 2 Ni; C to 1 Ni (×2)", "bonds_to_the_slab_Å": {"Ni1–Ni(s)": [2.54, 2.54], "Ni1–Al(s)": [2.6, 2.7], "C4–Ni(s)": [1.81], "C6–Ni(s)": [1.81]}, "own_bonds_Å": {"Ni1–C2": 1.81, "C2–O3": 1.15, "Ni1–C4": 2.13, "C4–O5": 1.17, "Ni1–C6": 2.11, "C6–O7": 1.17, "Ni1–C8": 1.82, "C8–O9": 1.15}, "bader_charge_e": -0.82, "bader_charges_e": {"Ni1": 0.16, "C2": 0.94, "O3": -1.09, "C4": 0.75, "O5": -1.1, "C6": 0.76, "O7": -1.1, "C8": 0.96, "O9": -1.09}, "work_function_eV": {"the_layer_alone": 4.58, "with_it": 4.99}, "wavenumbers_cm-1": "43 53 57 78 81 84 113 123 147 164 193 283 297 340 370 388 407 419 424 431 441 477 479 1846 1852 2024 2053", "to_the_nearest_spectators_Å": ["C6–H(l) 2.74", "C4–H(l) 2.79", "C8–H(l) 2.88"], "structure_Å": "Ni1 0.00 0.00 1.87; C2 -1.29 0.81 2.86; O3 -2.04 1.27 3.58; C4 1.13 1.80 1.78; O5 1.44 2.37 2.76; C6 -1.13 -1.78 1.80; O7 -1.51 -2.31 2.78; C8 1.21 -0.75 3.00; O9 1.91 -1.18 3.80; Al(s) 1.63 -1.04 -0.01; Al(s) -1.47 0.93 -0.06; Ni(s) -0.89 -1.51 0.03; Ni(s) 1.02 1.41 0.02; H(l) -1.31 -4.40 0.98; H(l) 3.62 2.72 0.95; H(l) 3.00 -1.80 1.01"}, "run_times": ["a search for a fragment's layers with the learned potential PET-MAD (86 atoms): 990 s on 16 vCPUs (AMD EPYC).", "anneals by molecular dynamics, and relaxations with a learned potential, and not DFT (74 atoms): 138 s on one shared H100.", "relaxations with a learned potential, and not DFT, 2 runs (74 to 83 atoms): 2 s each on one shared H100.", "rev-vdW-DF2 relaxation of a slab in our DFT code, 11 runs (74 to 83 atoms): 25 to 771 s each on 16 vCPUs (AMD EPYC, Intel Xeon).", "rev-vdW-DF2 single point on a slab in our DFT code, with a search for lower electronic states, 4 runs (74 to 83 atoms): 30 to 420 s each on 16 vCPUs (AMD EPYC, Intel Xeon).", "a search for a fragment's poses with the learned potential PET-MAD (73 atoms): 738 s on 16 vCPUs (AMD EPYC).", "a search for a fragment's poses among spectators with the learned potential PET-MAD (83 atoms): 374 s on 16 vCPUs (AMD EPYC).", "a search for spectators' places around a held fragment with the learned potential PET-MAD (83 atoms): 167 s on 16 vCPUs (Intel Xeon).", "r²SCAN+rVV10 single point on a slab in our DFT code, with a search for lower electronic states, 2 runs (74 to 83 atoms): 112 to 134 s each on 16 vCPUs (AMD EPYC, Intel Xeon).", "optB88-vdW single point on a slab in our DFT code, with a search for lower electronic states, 2 runs (74 to 83 atoms): 30 to 32 s each on 16 vCPUs (AMD EPYC).", "RPBE single point on a slab in our DFT code, with a search for lower electronic states, 2 runs (74 to 83 atoms): 28 s each on 16 vCPUs (AMD EPYC).", "rev-vdW-DF2 force constants of an adsorbate by finite differences in our DFT code, 2 runs (83 atoms): 291 to 389 s each on 16 vCPUs (AMD EPYC)."]}